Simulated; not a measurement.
{"formula": "Na4CoO3", "space_group": "Cc", "property": "magnetic ground state among collinear orders", "method": {"name": "r²SCAN+U (U = 2.3 eV on Co)", "program": "dft", "known_error": "On oxides and halides with a U in our tests, it told rightly whether a magnet has a net moment or is an antiferromagnet in 158 of 184, missed measured ordered moments by 0.3 μB on average, and gave an order to 10 of 11 that really have none. Its competing phases and elements may have used any of our builds. Put on one zero, their energies agreed within 0.13 meV per atom in nine of ten, but about one magnetic run in fifty ended in another state."}, "notes": ["The moments are spins alone, and a site's is that within a sphere whose radius is about 0.4 of its atom's shortest bond.", "A label such as O1 counts that element's sites, in the structure's order.", "In our tests on oxides, the gap in r²SCAN with a U missed measured ones by 0.5 eV on average, and was about as often too wide as too narrow."], "caution": "Some of these results are doubtful; see the notes after them.", "values": {"magnetic_order": "antiferromagnetic", "kind_of_order_is_decided_in_this_method": true, "net_moment_μB_per_formula_unit": 0.0, "site_moments_μB": {"Co": [2.38, -2.38], "O1": [0.11, -0.11], "O2": [0.12, -0.12], "O3": [0.16, -0.16]}, "list_of_orders": [{"order": "the ground state's order (spins opposed in all of the Co–Co pairs at 4.38 Å, none at 5.47 Å and all at 6.18 Å)", "energy_meV_per_magnetic_atom": -2.9}, {"order": "spins opposed in all of the Co–Co pairs at 4.38 Å, half at 5.47 Å and half at 6.18 Å", "energy_meV_per_magnetic_atom": -2.7}, {"order": "spins opposed in all of the Co–Co pairs at 4.38 Å, all at 5.47 Å and none at 6.18 Å", "energy_meV_per_magnetic_atom": -2.5}, {"order": "spins opposed in half of the Co–Co pairs at 4.38 Å, half at 5.47 Å and none at 6.18 Å", "energy_meV_per_magnetic_atom": -1.2}, {"order": "parallel spins", "energy_meV_per_magnetic_atom": 0}]}, "structure": {"cell": {"a": 10.946, "b": 5.72, "c": 8.093, "beta": 113.68}, "sites": [["Na", "4a", 0, 0.158, 0], ["Na", "4a", 0.1002, 0.2877, 0.7187], ["Na", "4a", 0.1764, 0.1646, 0.4034], ["Na", "4a", 0.4035, 0.1555, 0.8143], ["Co", "4a", 0.2726, 0.3536, 0.1199], ["O", "4a", 0.1048, 0.4946, 0.9773], ["O", "4a", 0.2226, 0.0508, 0.1622], ["O", "4a", 0.4365, 0.4916, 0.2094]], "relaxed_in": "r²SCAN+U (U = 2.3 eV on Co)", "starting_structure": "a measured one from the Crystallography Open Database"}, "ground_state": {"method": "r²SCAN+U", "program": "dft", "energy_above_hull_meV_per_atom": 0}, "notes_on_the_results": {"notes": ["By their coarse meshes of k-points, the list's energies can be several meV off.", "The crystal's relaxation moved far from the starting structure.", "Spins are opposed in all of the Co–Co pairs at 4.38 Å and in none at 5.47 Å. The spins form alternating (1 0 −1) layers, 3.8 Å apart.", "This is the lowest state found from 11 collinear starts. The list's distances and energies, per Co, are from rougher runs with fewer k-points, on the structure relaxed from parallel spins. With the full k-points, and relaxed only where that promised a gain, this state lies 2.9 meV per Co below parallel spins. Relaxing this order promised next to no gain, so its structure is the one to which the parallel start relaxed. The list leaves out further states, from −1.0 up.", "The electrons with a U may settle in several states, and this is the lowest that a search found in this cell."]}}